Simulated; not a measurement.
{"property": "how strain changes a hop's barrier", "host": "wurtzite ZnO", "formula": "ZnO", "defect": "Sc on a site of Zn paired with a vacancy of Zn", "symbol": "Sc_Zn–v_Zn", "method": "Plane-wave PAW DFT, in a supercell of 140 sites with one k-point away from Γ, Gaussian smearing of 0.01 eV and no symmetry, at 0 K and without vibrations, dispersion or spin–orbit coupling. The starts are the lowest form and the highest saddle of the lowest path for long-range travel that a search with elastic bands had found in r²SCAN, without strain and with an older build. That path keeps the vacancy within 4.6 Å of the guest. r²SCAN relaxed the atoms to 0.005 eV/Å without strain, and to 0.01 at each strain of the series. The saddle, to twice those forces, came from a minimum-mode search that tested its curvature and order once but not its ends, and was mostly followed by relaxations across that mode and our own Newton steps along it. HSE06 and PBEsol each moved the atoms again, without strain. Each method has its own lattice and elastic constants, and its cutoff's middle is 570 eV in r²SCAN, 510 eV in HSE06 and 510 eV in PBEsol. Each relaxed cell was searched for lower electronic states. A strained one starts from the unstrained structure and magnetic order, so another form may come lower under strain. Dipoles come from the stress less the perfect supercell's, averaged over the defect's own symmetry. Charged formation energies have Kumagai and Oba's correction, with r²SCAN's static permittivity and its slope in the strain. Their dipoles take the band edge's own slope, in place of the program's estimated offset. A barrier is a plain difference of energies.", "known_error": "This kind missed its check against measurements. The main methods missed five measured migration volumes, all small, by 93% of their mean size on average. Only one was in a host with a gap, germanium, where r²SCAN has the right sign but over twice the size. No saddle's anisotropy was checked. A migration volume can depend on the supercell's size, mostly in oxides and Ge. In r²SCAN a larger supercell changed 13 of 77 migration volumes by over 10% and 0.5 Å³, with a median of 19% among those. Ten of them were among the 32 in oxides, and two among the five in Ge.", "definitions": "Strain and stress are positive in tension. The conventional cell's a lies along x and its b in the plane of x and y, and tensors are listed as xx, yy, zz, yz, xz and xy. The elastic dipole is minus the formation energy's slope in the strain, with the atoms' chemical potentials fixed. The relaxation volume is that energy's slope in the pressure, where 1 Å³ is 6.24 meV/GPa. It's the crystal's change of volume at a fixed number of sites. An atom's listed neighbours are only its nearest, and may leave out bonds that are over about a tenth longer. So these volumes and the series leave out the new site that a vacancy's atom may take elsewhere, which its formation volume and enthalpy would include. A charged defect's values depend on where its electrons go, and have the Fermi level tied to the valence band's top unless they name the conduction band. Where a strain splits either edge, dipoles and slopes take its mean. The barrier is the saddle's energy over the lowest form's, which needn't lie beside it, and leaves out the defect's formation. The migration dipole is the saddle's less the mean over the lowest form's orientations, and a positive migration volume means that pressure raises the barrier. Under biaxial strain the crystal is a film on the named plane with a free face, and under uniaxial stress a bar along the named direction with free sides, both by linear elasticity. Slopes are for the printed orientation under each equivalent plane or direction. The series takes at each sign the one that lowers the energy most, as if the defect could turn, and does so for the form and the saddle separately, so it gives the easiest copy of this hop, which needn't be enough for long-range travel. The barrier's slopes hold only while a strain splits the lowest form's orientations by less than kT.", "notes": ["Another saddle on the path lay within 0.15 eV of this one, and could become the highest under strain.", "Another form lay within 0.15 eV of the lowest, and could fall below it under strain.", "Another path's top lay within 0.15 eV of this saddle, and could come lower under strain.", "This charge needn't be the stable one at a given Fermi level.", "Without strain, one such path runs only within one plane, or any equivalent one, and the search found none as low that spreads further."], "host_crystal": {"space_group": "P6_3mc", "a_b_c_Å": {"r²SCAN": [3.236, 3.236, 5.211], "HSE06": [3.249, 3.249, 5.221], "PBEsol": [3.23, 3.23, 5.213]}, "volume_per_atom_Å3": {"r²SCAN": 11.81, "HSE06": 11.94, "PBEsol": 11.77}, "bulk_modulus_GPa": {"r²SCAN": 150, "HSE06": 145, "PBEsol": 145}, "elastic_constants_in_r²SCAN_GPa": {"C11": 210, "C12": 130, "C13": 113, "C33": 222, "C44": 38, "C66": 40}, "band_gap_eV": {"r²SCAN": 1.26, "HSE06": 2.52, "PBEsol": 0.72}, "gap_under_pressure_meV_per_GPa": {"r²SCAN": 10.3, "HSE06": 16.1, "PBEsol": 9.9}}, "lowest_form": {"charge": -1, "net_spin_μB": 0, "structure_in_r²SCAN": {"point_group_within_0.1_Å": "m", "in_words": "One Sc has 4 O at 1.90 to 2.14 Å, and lies 0.38 Å from a site of Zn, which in the perfect crystal has 4 neighbours at a mean 1.97 Å. A site of Zn, which in the perfect crystal has 4 neighbours at a mean 1.97 Å, is empty, with 4 O at 2.07 to 2.21 Å from its middle. The host's other largest moves are O by 0.30 Å.", "nearest_atoms_Å": ["Sc -0.79 0.45 1.12", "O 0.86 -0.50 1.09", "O -2.53 -0.52 0.85", "O -0.81 2.45 0.85", "O -0.98 0.57 -1.49", "O -0.86 0.49 3.25", "O 2.56 0.58 -1.77", "O 0.79 -2.51 -1.78"]}, "Bader_charges_and_volumes_in_r²SCAN": "Sc +2.04 e and 9.5 Å³; the perfect host's O -1.29 e and 13.1 Å³; the perfect host's Zn +1.29 e and 10.5 Å³", "elastic_dipole_eV": {"r²SCAN": [2.7, 3.1, -5.7, -0.3, 0.5, 0.3], "HSE06": [4.6, 5.0, -0.6, -0.3, 0.5, 0.3], "PBEsol": [2.7, 3.0, -2.8, -0.3, 0.5, 0.3]}, "relaxation_volume_Å3": {"r²SCAN": -0.1, "HSE06": 3.2, "PBEsol": 1.1}, "relaxation_volume_with_the_Fermi_level_at_the_conduction_band_Å3": {"r²SCAN": -1.7, "HSE06": 0.6, "PBEsol": -0.5}}, "saddle": {"charge": -1, "net_spin_μB": 0, "structure_in_r²SCAN": {"point_group_within_0.1_Å": "1", "in_words": "One Sc has 4 O at 1.92 to 2.02 Å, and lies on a site of Zn, which in the perfect crystal has 4 neighbours at a mean 1.97 Å. One Zn lies between the sites, with 2 O at 1.79 to 1.86 Å. A site of Zn, which in the perfect crystal has 4 neighbours at a mean 1.97 Å, is empty, with 3 O at 2.00 to 2.11 Å and 1 O at 2.27 Å from its middle. A site of Zn, which in the perfect crystal has 4 neighbours at a mean 1.97 Å, is empty, with 2 O at 1.96 to 2.00 Å and 2 O at 2.16 to 2.30 Å from its middle. The host's other largest moves are O by 0.34 Å.", "nearest_atoms_Å": ["Sc -2.43 -0.67 1.05", "Zn 0.94 0.14 -0.59", "O 0.76 1.31 0.76", "O 0.79 -0.88 -2.14", "O -0.96 -1.67 0.32", "O 2.40 2.08 -2.09", "O -2.50 1.23 0.44", "O -0.91 2.15 -2.14", "O -2.50 -0.69 3.06", "O 2.38 -1.53 0.28", "O -4.11 -1.60 0.45", "O 0.73 -0.68 3.34"]}, "Bader_charges_and_volumes_in_r²SCAN": "Sc +2.02 e and 9.7 Å³; Zn +1.27 e and 12.2 Å³", "elastic_dipole_eV": {"r²SCAN": [4.5, 3.8, 1.0, 3.5, -0.2, 0.4], "HSE06": [6.7, 5.9, 3.0, 3.6, -0.2, 0.5], "PBEsol": [4.0, 3.3, 0.9, 3.2, -0.1, 0.4]}, "relaxation_volume_Å3": {"r²SCAN": 3.3, "HSE06": 5.7, "PBEsol": 3.0}, "relaxation_volume_with_the_Fermi_level_at_the_conduction_band_Å3": {"r²SCAN": 1.6, "HSE06": 3.1, "PBEsol": 1.4}}, "hop": {"largest_moves_between_its_ends": "Zn by (0.1, -1.8, 2.5) Å", "barrier_eV": {"r²SCAN": 1.22, "HSE06": 1.24, "PBEsol": 1.15}, "migration_dipole_eV": {"r²SCAN": [1.6, 0.9, 6.7, 3.5, -0.2, 0.4], "HSE06": [1.9, 1.1, 3.6, 3.6, -0.2, 0.5], "PBEsol": [1.1, 0.4, 3.7, 3.2, -0.1, 0.4]}, "migration_volume_Å3": {"r²SCAN": 3.3, "HSE06": 2.5, "PBEsol": 1.9}, "slopes_of_the_barrier": {"meV_per_%_of_biaxial_strain": {"(0 0 1)": {"r²SCAN": 43, "HSE06": 5, "PBEsol": 21}}, "meV_per_%_of_strain_under_uniaxial_stress": {"[1 0 0]": {"r²SCAN": 6, "HSE06": -4, "PBEsol": 0}, "[1 1 0]": {"r²SCAN": 9, "HSE06": -2, "PBEsol": 4}, "[0 1 0]": {"r²SCAN": 19, "HSE06": 10, "PBEsol": 13}}}, "classical_rates_with_an_assumed_prefactor_of_1e13_per_s": {"at_400_°C": {"log10_of_hops_per_s": {"r²SCAN": 3.9, "HSE06": 3.7, "PBEsol": 4.4}, "factor_at_1_GPa_of_pressure": {"r²SCAN": 0.7, "HSE06": 0.77, "PBEsol": 0.81}, "range_of_the_methods_in_decades": 0.7}}}, "agreement_of_the_methods": "Each of the defect's volumes and slopes has 3 methods. Of the 8 that aren't close to zero, they differ on the sign of 3 (the volume of the lowest form, the volume of the lowest form at the conduction band and the uniaxial slope for the barrier on [1 1 0]), and their range is a median 72% of the largest size.", "series_in_r²SCAN": {"hydrostatic_pressure": {"volume_change_%": [-1.5, 0.0, 1.5], "pressure_GPa": [2.33, 0.0, -2.17], "lowest_form": {"mean_distance_from_Sc_to_its_3_nearest_O_Å": [1.977, 1.979, 1.982], "mean_distance_from_an_empty_site_of_Zn_to_its_neighbours_Å": [2.102, 2.149, 2.206]}, "saddle": {"mean_distance_from_Sc_to_its_4_nearest_O_Å": [1.98, 1.986, 1.991], "mean_distance_from_an_empty_site_of_Zn_to_its_neighbours_less_any_that_has_left_its_site_Å": [2.07, 2.103, 2.134]}, "barrier_eV": [1.271, 1.219, 1.184]}, "biaxial_strain_on_(0 0 1)": {"strain_%": [-2.0, -1.0, 0.0, 1.0, 2.0], "stress_GPa": [-4.6, -2.27, 0.0, 2.19, 4.27], "volume_change_per_unit_strain": 0.98, "lowest_form": {"mean_distance_from_Sc_to_its_3_nearest_O_Å": [1.961, 1.968, 1.979, 1.991, 2.002], "mean_distance_from_an_empty_site_of_Zn_to_its_neighbours_Å": [2.117, 2.136, 2.149, 2.173, 2.203]}, "saddle": {"mean_distance_from_Sc_to_its_4_nearest_O_Å": [1.981, 1.983, 1.986, 1.989, 1.994], "mean_distance_from_an_empty_site_of_Zn_to_its_neighbours_less_any_that_has_left_its_site_Å": [2.052, 2.075, 2.103, 2.133, 2.165]}, "barrier_eV": [1.156, 1.184, 1.219, 1.257, 1.271]}, "uniaxial_stress_along_[1 0 0]_unless_another_is_named": {"strain_%": [-1.0, 0.0, 1.0], "stress_GPa": [-1.21, 0.0, 1.18], "volume_change_per_unit_strain": 0.26, "lowest_form": {"direction": ["[1 0 0]", null, "[1 1 0]"], "mean_distance_from_Sc_to_its_3_nearest_O_Å": [1.975, 1.979, 1.983], "mean_distance_from_an_empty_site_of_Zn_to_its_neighbours_Å": [2.148, 2.149, 2.151]}, "saddle": {"direction": ["[0 1 0]", null, "[1 0 0]"], "mean_distance_from_Sc_to_its_4_nearest_O_Å": [1.984, 1.986, 1.986], "mean_distance_from_an_empty_site_of_Zn_to_its_neighbours_less_any_that_has_left_its_site_Å": [2.095, 2.103, 2.111]}, "barrier_eV": [1.202, 1.219, 1.229]}}, "run_times": ["r²SCAN relaxation and search for lower states of the perfect supercell, in the DFT code (140 atoms): 112 s on 8 vCPUs (AMD EPYC).", "r²SCAN relaxation and search for lower states, in the DFT code (139 atoms): 783 s on 8 vCPUs (Intel Xeon).", "r²SCAN relaxations and searches for lower states under strain of the perfect supercell, in the DFT code, 5 runs (140 atoms): 156 to 310 s each on 8 vCPUs (AMD EPYC).", "r²SCAN relaxations and searches for lower states under strain, in the DFT code (139 atoms): 1,369 s on 8 vCPUs (AMD EPYC).", "r²SCAN saddle search and search for lower states, in the DFT code (139 atoms): 748 s on 8 vCPUs (AMD EPYC).", "r²SCAN saddle searches and searches for lower states under strain, in the DFT code (139 atoms): 5,541 s on 8 vCPUs (Intel Xeon).", "HSE06 relaxation and search for lower states of the perfect supercell, in the DFT code (140 atoms): 24 s on one H200.", "HSE06 relaxation and search for lower states, in the DFT code (139 atoms): 33 s on one H100.", "HSE06 saddle search and search for lower states, in the DFT code (139 atoms): 34 s on one H100.", "PBEsol relaxation and search for lower states of the perfect supercell, in the DFT code (140 atoms): 54 s on 8 vCPUs (AMD EPYC).", "PBEsol relaxation and search for lower states, in the DFT code (139 atoms): 541 s on 8 vCPUs (Intel Xeon).", "PBEsol saddle search and search for lower states, in the DFT code (139 atoms): 202 s on 8 vCPUs (Intel Xeon)."]}